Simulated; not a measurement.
{"formula": "Ba2SrAs2", "space_group": "P2_1/c", "property": "large polarons", "method": {"name": "r²SCAN+rVV10, by Fröhlich's model and Feynman's solution of it, from the band masses, the Born charges and the vibrations at Γ, with the response to a field in r²SCAN", "program": "dft", "known_error": "In our tests on six simple semiconductors and halides, the electrons' coupling lay within 20% of the value that follows from measurements in five (listed by Devreese, arXiv:cond-mat/0004497) and was half of it in CuCl (whose measured phonon we took from memory), and holes, edges of d or f bands and compounds of Pb, Bi or Po weren't tested."}, "notes": ["Spin–orbit coupling is left out. Where an edge is made of the levels of As, other than s levels, it can change that carrier's mass severalfold, and the other values change with the mass.", "Masses are in electron masses, at the polar phonons' energy from each band edge, and α is the Fröhlich coupling. The model leaves out short-range forces, which can trap a carrier whatever its α.", "Here k is in the reciprocal vectors of the cell that is given.", "The remaining notes are on the crystal's structure and ground state.", "The gap in r²SCAN+rVV10 is typically 20 to 30% too narrow, by our tests."], "caution": "The crystal's structure or ground state is in some doubt; see the notes after the results.", "values": {"electron_frohlich_coupling": null, "electron_polaron_binding_meV": null, "electron_polaron_mass_m_e": null, "hole_frohlich_coupling": 2.69, "hole_polaron_binding_meV": 47, "hole_polaron_mass_m_e": 2.3, "mean_longitudinal_polar_phonon_meV": 17}, "structure": {"cell": {"a": 10.569, "b": 8.391, "c": 8.432, "beta": 84.67}, "sites": [["Ba", "4e", 0.0725, 0.2246, 0.4692], ["Ba", "4e", 0.3047, 0.6908, 0.5372], ["Sr", "4e", 0.3799, 0.1133, 0.6658], ["As", "4e", 0.1257, 0.5596, 0.2636], ["As", "4e", 0.372, 0.0625, 0.3067]], "relaxed_in": "r²SCAN+rVV10", "starting_structure": "a calculated one from the Alexandria database"}, "ground_state": {"method": "r²SCAN+rVV10", "program": "dft", "energy_above_hull_meV_per_atom": 38, "magnetic_order": "none"}, "notes_on_the_results": {"notes": ["ε∞ is 7.29 and ε₀ is 17.3, and 1/ε∞ − 1/ε₀, as a mean over directions, is 0.0785. The longitudinal polar modes that screen most lie between 8 and 25 meV. One mean stands for them only roughly.", "Electrons, at the zone-boundary point k = (0, 0.5, 0): the conductivity mass is 1.2, and α uses ⟨√m⟩² = 1.2, over 2 bands. Summed over the polar modes, α is 2.45, and with a mean phonon of 17 meV the length √(ħ/2mω) is 13.9 Å. The polaron is bound by 43.3 meV, and its mass is 2.0. The bands' mixing, which is left out, would make the polaron heavier. By direction and band, the masses run from about 0.36 to 2.0 or more, so one mass stands for them only roughly. None of these numbers for the electrons counts as a value, since in r²SCAN+rVV10 another valley at Γ, or a flat stretch of the band, lies within 0.05 eV of their edge, and the model leaves that out.", "Holes, at the zone-boundary point k = (0.5, 0, 0): the conductivity mass is 1.2, and α uses ⟨√m⟩² = 1.4. Summed over the polar modes, α is 2.69, and with a mean phonon of 17 meV the length √(ħ/2mω) is 12.8 Å. The polaron is bound by 47.3 meV, and its mass is 2.3. With the band's anisotropy, the coupling is taken to add to the polaron's mass as α = 3.06 would in a round band. By direction and band, the masses run from about 0.68 to 4.4 or more, so one mass stands for them only roughly.", "The remaining notes are on the crystal's structure and ground state.", "The crystal's relaxation moved far from the starting structure."]}, "run_times": {"this_property": ["r²SCAN+rVV10 finite-difference Γ-point phonons with their ground state (20 atoms, 24 k-points): 6.5 min on 16 vCPUs (Intel Xeon).", "r²SCAN DFPT permittivity and Born charges with their ground state (20 atoms, 24 k-points, further k-points of its own for the field's response): 2.1 min on 16 vCPUs (Intel Xeon).", "r²SCAN+rVV10 single point with band energies, 4 runs (20 atoms, 18 k-points): from 8 s (bands at 5 k-points) to 85 s (bands at 105 k-points) on 16 vCPUs (Intel Xeon), summing to 2.9 min.", "Together these used 3.1 vCPU-hours."]}}